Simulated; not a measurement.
{"material": "Ba(110) on TaN(10−10) (tungsten carbide structure)", "family": "metal films on ceramics with which they would react", "design": {"metal": "Ba(110)", "substrate": "theta-TaN(10-10)"}, "interface": "Ba(110) on TaN(10−10) (tungsten carbide structure)", "metal_structure": "bcc", "model": "A clean film on a clean face, at 0 K. It is strained to a common cell with at least six of its atoms to a layer, and never to a smaller one or a multiple of that, even where the two lattices match, so it usually meets the face at many different sites. The work of adhesion is the work to part them, or twice the metal's surface energy if that is less. The contact angle follows from it by the Young–Dupré equation.", "method": "r²SCAN+rVV10 with PAW at 450 eV, in the DFT code. The learned potential PET-MAD searched for the face's reconstruction and the film's placing, and DFT relaxed the lowest that it found, with the ceramic's lower half held and the film's outer layers rigid. There is no dipole correction. Each material's crystal and surface energy, and an insulator's band edges, were calculated once beforehand, and aren't among this design's timed runs.", "check_against_measurements": {"summary": "This method failed its check. On 45 pairs that would react, changes in the work of adhesion were 1.3 J/m² from those of liquid drops, mostly read at second hand, where 0.45 was allowed and predicting none gives 0.94. Under half of the large changes had the right sign. The drops' works were divided by 0.78, for temperature. A real drop lies on the products of its reaction, while this film lies on the unreacted crystal. The angle was not scored, and the height and any barrier are unchecked.", "properties": {}}, "work_of_adhesion_J_per_m2": 0.8, "work_to_part_J_per_m2": 1.86, "work_to_part_before_sides_relax_J_per_m2": 2.16, "work_to_part_by_PET_MAD_J_per_m2": 1.59, "given_back_as_sides_relax_J_per_m2": {"film": 0.03, "ceramic": 0.27}, "contact_angle_degrees": 0, "metal_surface_energy_J_per_m2": 0.4, "ceramic_surface_energy_mean_of_both_faces_J_per_m2": 2.44, "first_layer_above_highest_ceramic_atom_angstrom": 2.44, "first_layer_to_nearest_ceramic_atom": {"Ba–Ta": {"least_angstrom": 3.13, "mean_angstrom": 3.45, "film_atoms": 6, "film_atoms_near_the_least": 4, "near_means_within_angstrom": 0.35}, "Ba–N": {"least_angstrom": 2.61, "mean_angstrom": 2.78, "film_atoms": 6, "film_atoms_near_the_least": 5, "near_means_within_angstrom": 0.35}}, "in_the_top_angstrom_of_a_cell_of_the_bare_face": "1 N and 1 Ta", "area_angstrom2": 101.3, "film_principal_strains": [-0.0041, -0.0448], "angle_as_laid_between_film_shortest_in_plane_bond_and_face_shortest_repeat_degrees": 0.0, "k_mesh": [3, 2, 1], "crystals": ["TaN is indexed in P-6m2, with a = 2.930 Å, c = 2.880 Å, as DFT relaxed it. It started from the Crystallography Open Database's entry 1538016, which PET-MAD relaxed first."], "structure_relaxed_by_PET_MAD": {"cell_angstrom": [[0.0, 8.64, 0.0], [-11.719, 0.0, 0.0], [0.0, 0.0, 32.932]], "elements": ["Ta", "Ta", "Ta", "Ta", "Ta", "Ta", "Ta", "Ta", "Ta", "Ta", "Ta", "Ta", "N", "N", "N", "N", "N", "N", "N", "N", "N", "N", "N", "N", "Ta", "Ta", "Ta", "Ta", "Ta", "Ta", "Ta", "Ta", "Ta", "Ta", "Ta", "Ta", "N", "N", "N", "N", "N", "N", "N", "N", "N", "N", "N", "N", "Ta", "Ta", "Ta", "Ta", "Ta", "Ta", "Ta", "Ta", "Ta", "Ta", "Ta", "Ta", "N", "N", "N", "N", "N", "N", "N", "N", "N", "N", "N", "N", "Ta", "Ta", "Ta", "Ta", "Ta", "Ta", "Ta", "Ta", "Ta", "Ta", "Ta", "Ta", "N", "N", "N", "N", "N", "N", "N", "N", "N", "N", "N", "N", "Ba", "Ba", "Ba", "Ba", "Ba", "Ba", "Ba", "Ba", "Ba", "Ba", "Ba", "Ba", "Ba", "Ba", "Ba", "Ba", "Ba", "Ba", "Ba", "Ba", "Ba", "Ba", "Ba", "Ba"], "positions_angstrom": [[-1.488, 7.183, 5.958], [-4.418, 7.183, 5.958], [-7.348, 7.183, 5.958], [-10.278, 7.183, 5.958], [-1.488, 1.423, 5.958], [-4.418, 1.423, 5.958], [-7.348, 1.423, 5.958], [-10.278, 1.423, 5.958], [-1.488, 4.303, 5.958], [-4.418, 4.303, 5.958], [-7.348, 4.303, 5.958], [-10.278, 4.303, 5.958], [-0.025, 8.622, 5.5], [-2.955, 8.622, 5.5], [-5.885, 8.622, 5.5], [-8.814, 8.622, 5.5], [-0.025, 2.862, 5.5], [-2.955, 2.862, 5.5], [-5.885, 2.862, 5.5], [-8.814, 2.862, 5.5], [-0.025, 5.742, 5.5], [-2.955, 5.742, 5.5], [-5.885, 5.742, 5.5], [-8.814, 5.742, 5.5], [-11.719, 8.639, 8.303], [-2.93, 8.639, 8.303], [-5.859, 8.639, 8.303], [-8.789, 8.639, 8.303], [-11.719, 2.879, 8.303], [-2.93, 2.879, 8.303], [-5.859, 2.879, 8.303], [-8.789, 2.879, 8.303], [-11.719, 5.759, 8.303], [-2.93, 5.759, 8.303], [-5.859, 5.759, 8.303], [-8.789, 5.759, 8.303], [-1.465, 1.44, 9.175], [-4.395, 1.44, 9.175], [-7.324, 1.44, 9.175], [-10.254, 1.44, 9.175], [-1.465, 4.32, 9.175], [-4.395, 4.32, 9.175], [-7.324, 4.32, 9.175], [-10.254, 4.32, 9.175], [-1.465, 7.2, 9.175], [-4.395, 7.2, 9.175], [-7.324, 7.2, 9.175], [-10.254, 7.2, 9.175], [-1.46, 0.0, 10.863], [-4.394, -0.002, 10.853], [-7.325, -0.001, 10.86], [-10.254, 0.001, 10.867], [-1.461, 2.881, 10.865], [-4.387, 2.881, 10.847], [-7.329, 2.878, 10.849], [-10.255, 2.879, 10.866], [-1.462, 5.758, 10.867], [-4.39, 5.761, 10.858], [-7.322, 5.762, 10.852], [-10.255, 5.759, 10.863], [-11.717, 1.442, 11.71], [-2.927, 1.443, 11.69], [-5.86, 1.432, 11.673], [-8.788, 1.437, 11.702], [-11.717, 4.315, 11.709], [-2.926, 4.32, 11.701], [-5.854, 4.325, 11.672], [-8.788, 4.314, 11.693], [-11.717, 7.198, 11.709], [-2.929, 7.192, 11.694], [-5.856, 7.199, 11.69], [-8.786, 7.204, 11.695], [-11.718, 8.637, 13.452], [-2.95, 8.644, 13.384], [-5.86, 8.657, 13.432], [-8.776, 8.63, 13.439], [-11.718, 2.879, 13.454], [-2.948, 2.869, 13.445], [-5.858, 2.883, 13.338], [-8.769, 2.892, 13.453], [-11.718, 5.765, 13.45], [-2.939, 5.77, 13.447], [-5.855, 5.744, 13.416], [-8.765, 5.76, 13.39], [-1.473, 1.429, 14.186], [-4.412, 1.446, 14.141], [-7.322, 1.455, 14.172], [-10.245, 1.437, 14.138], [-1.47, 4.318, 14.14], [-4.396, 4.302, 14.174], [-7.303, 4.316, 14.147], [-10.247, 4.326, 14.18], [-1.481, 7.206, 14.166], [-4.401, 7.211, 14.173], [-7.31, 7.184, 14.166], [-10.236, 7.19, 14.176], [-2.059, 8.535, 16.504], [-1.902, 12.836, 16.674], [-5.883, 11.412, 16.385], [-9.853, 9.978, 16.677], [-5.857, 7.055, 16.569], [-9.718, 14.328, 16.52], [-0.031, 7.076, 20.287], [-0.03, 11.394, 20.353], [-3.959, 9.956, 20.257], [-7.827, 8.484, 20.314], [-3.937, 14.282, 20.322], [-7.816, 12.809, 20.264], [-1.967, 8.52, 23.89], [-1.967, 12.84, 23.89], [-5.873, 11.4, 23.89], [-9.78, 9.96, 23.89], [-5.873, 7.08, 23.89], [-9.78, 14.28, 23.89], [-0.013, 7.08, 27.432], [-0.013, 11.4, 27.432], [-3.92, 9.96, 27.432], [-7.826, 8.52, 27.432], [-3.92, 14.28, 27.432], [-7.826, 12.84, 27.432]]}, "structure_relaxed_by_DFT": {"cell_angstrom": [[0.0, 8.64, 0.0], [-11.719, 0.0, 0.0], [0.0, 0.0, 32.932]], "elements": ["Ta", "Ta", "Ta", "Ta", "Ta", "Ta", "Ta", "Ta", "Ta", "Ta", "Ta", "Ta", "N", "N", "N", "N", "N", "N", "N", "N", "N", "N", "N", "N", "Ta", "Ta", "Ta", "Ta", "Ta", "Ta", "Ta", "Ta", "Ta", "Ta", "Ta", "Ta", "N", "N", "N", "N", "N", "N", "N", "N", "N", "N", "N", "N", "Ta", "Ta", "Ta", "Ta", "Ta", "Ta", "Ta", "Ta", "Ta", "Ta", "Ta", "Ta", "N", "N", "N", "N", "N", "N", "N", "N", "N", "N", "N", "N", "Ta", "Ta", "Ta", "Ta", "Ta", "Ta", "Ta", "Ta", "Ta", "Ta", "Ta", "Ta", "N", "N", "N", "N", "N", "N", "N", "N", "N", "N", "N", "N", "Ba", "Ba", "Ba", "Ba", "Ba", "Ba", "Ba", "Ba", "Ba", "Ba", "Ba", "Ba", "Ba", "Ba", "Ba", "Ba", "Ba", "Ba", "Ba", "Ba", "Ba", "Ba", "Ba", "Ba"], "positions_angstrom": [[-1.488, 7.183, 5.958], [-4.418, 7.183, 5.958], [-7.348, 7.183, 5.958], [-10.278, 7.183, 5.958], [-1.488, 1.423, 5.958], [-4.418, 1.423, 5.958], [-7.348, 1.423, 5.958], [-10.278, 1.423, 5.958], [-1.488, 4.303, 5.958], [-4.418, 4.303, 5.958], [-7.348, 4.303, 5.958], [-10.278, 4.303, 5.958], [-0.025, 8.622, 5.5], [-2.955, 8.622, 5.5], [-5.885, 8.622, 5.5], [-8.814, 8.622, 5.5], [-0.025, 2.862, 5.5], [-2.955, 2.862, 5.5], [-5.885, 2.862, 5.5], [-8.814, 2.862, 5.5], [-0.025, 5.742, 5.5], [-2.955, 5.742, 5.5], [-5.885, 5.742, 5.5], [-8.814, 5.742, 5.5], [-11.719, 8.639, 8.303], [-2.93, 8.639, 8.303], [-5.859, 8.639, 8.303], [-8.789, 8.639, 8.303], [-11.719, 2.879, 8.303], [-2.93, 2.879, 8.303], [-5.859, 2.879, 8.303], [-8.789, 2.879, 8.303], [-11.719, 5.759, 8.303], [-2.93, 5.759, 8.303], [-5.859, 5.759, 8.303], [-8.789, 5.759, 8.303], [-1.465, 1.44, 9.175], [-4.395, 1.44, 9.175], [-7.324, 1.44, 9.175], [-10.254, 1.44, 9.175], [-1.465, 4.32, 9.175], [-4.395, 4.32, 9.175], [-7.324, 4.32, 9.175], [-10.254, 4.32, 9.175], [-1.465, 7.2, 9.175], [-4.395, 7.2, 9.175], [-7.324, 7.2, 9.175], [-10.254, 7.2, 9.175], [-1.458, 0.0, 10.86], [-4.394, -0.001, 10.85], [-7.326, -0.0, 10.855], [-10.254, 0.001, 10.866], [-1.459, 2.881, 10.868], [-4.384, 2.88, 10.845], [-7.333, 2.88, 10.846], [-10.256, 2.88, 10.869], [-1.462, 5.759, 10.866], [-4.388, 5.761, 10.854], [-7.324, 5.761, 10.85], [-10.258, 5.76, 10.86], [-11.718, 1.443, 11.725], [-2.925, 1.441, 11.703], [-5.862, 1.437, 11.679], [-8.788, 1.439, 11.712], [-11.717, 4.319, 11.725], [-2.927, 4.322, 11.71], [-5.855, 4.324, 11.678], [-8.79, 4.319, 11.704], [-11.717, 7.2, 11.722], [-2.929, 7.198, 11.704], [-5.857, 7.201, 11.693], [-8.787, 7.204, 11.705], [-11.714, 8.635, 13.428], [-2.956, 8.643, 13.381], [-5.861, 8.654, 13.39], [-8.772, 8.634, 13.419], [-11.717, 2.88, 13.444], [-2.943, 2.873, 13.416], [-5.857, 2.883, 13.333], [-8.773, 2.887, 13.422], [-11.722, 5.767, 13.428], [-2.942, 5.767, 13.421], [-5.852, 5.746, 13.382], [-8.76, 5.76, 13.384], [-1.474, 1.425, 14.158], [-4.416, 1.447, 14.121], [-7.315, 1.455, 14.145], [-10.24, 1.434, 14.13], [-1.474, 4.324, 14.132], [-4.398, 4.305, 14.143], [-7.303, 4.317, 14.124], [-10.245, 4.334, 14.154], [-1.487, 7.213, 14.142], [-4.413, 7.209, 14.141], [-7.297, 7.188, 14.138], [-10.229, 7.19, 14.151], [-1.957, 8.565, 16.569], [-1.94, 12.853, 16.696], [-5.887, 11.422, 16.464], [-9.82, 9.987, 16.7], [-5.868, 7.094, 16.576], [-9.796, 14.308, 16.574], [-0.026, 7.077, 20.34], [-0.026, 11.397, 20.388], [-3.946, 9.981, 20.323], [-7.817, 8.492, 20.378], [-3.951, 14.304, 20.373], [-7.828, 12.813, 20.318], [-1.97, 8.519, 23.924], [-1.97, 12.839, 23.924], [-5.876, 11.399, 23.924], [-9.782, 9.959, 23.924], [-5.876, 7.079, 23.924], [-9.782, 14.279, 23.924], [-0.016, 7.079, 27.466], [-0.016, 11.399, 27.466], [-3.923, 9.959, 27.466], [-7.829, 8.519, 27.466], [-3.923, 14.279, 27.466], [-7.829, 12.839, 27.466]]}, "work_of_adhesion_is_capped": "The calculated work to part is larger than the metal's own work of cohesion, so the work of adhesion is the latter. The work to part is the interface's, and a margin of under about 0.1 J/m² doesn't settle which would break first.", "notes_on_the_results": {"warnings": ["By PET-MAD's energies of known phases, these two would react, by 0.09 eV an atom. This is their contact before any new phase has grown."]}, "run_times": ["search of a film's placings with PET-MAD (120 atoms): 114 s on 16 vCPUs (AMD EPYC).", "r²SCAN+rVV10 relaxation of a slab, 5 runs (24 to 120 atoms): 22 to 238 s each on 16 vCPUs (AMD EPYC, Intel Xeon)."]}